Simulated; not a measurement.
{"formula": "Ni5GeB2", "space_group": "I4/mcm", "property": "relaxed structure and formation energy", "method": {"name": "r²SCAN", "program": "dft", "known_error": "On alloys and other crystals with few anions or none in our tests, it missed measured formation enthalpies by 0.05 eV per atom and volumes by 1.5% on average. Its competing phases and elements may have used any of our builds. Put on one zero, their energies agreed within 0.13 meV per atom in nine of ten, but about one magnetic run in fifty ended in another state."}, "notes": ["A learned potential took the relaxation's first steps, and DFT finished it. No distortion of lower symmetry was looked for, except any that an order of spins or orbitals brings, so the crystal may be unstable against one.", "The hull is built from a list of measured and predicted phases of these elements, in the same method. Most of those were relaxed by a learned potential and then loosely by DFT, which in a few left the potential's cell as it was.", "In our tests the cohesive energies of 22 transition metals missed by 0.4 eV per atom on average, and a compound carries its elements' errors in proportion.", "The states at the Fermi level are averaged over about 0.1 eV.", "A label such as Ni1 counts that element's sites, in the structure's order.", "The formation energy is relative to ferromagnetic fcc Ni, diamond Ge and α-rhombohedral B.", "Our list of phases has no other structure of this formula, so none was compared."], "values": {"formation_energy_eV_per_atom": -0.249, "energy_above_hull_meV_per_atom": 50, "cohesive_energy_eV_per_atom": 5.19, "band_gap_eV": 0.0, "states_at_fermi_level_per_eV_per_atom": 0.47, "unenhanced_sommerfeld_coefficient_mJ_per_K2_per_mol_of_atoms": 1.11, "density_g_per_cm3": 8.29, "volume_Å3_per_atom": 9.71, "magnetic_order": "none", "dimensions_of_bonding": 3, "is_polar": false, "nearest_neighbours_Å": {"B–B": 1.9, "Ni–B": 2.1, "Ni–Ge": 2.38}, "neighbours": {"Ni1": "4 B at 2.19 Å, 8 Ni at 2.45 Å and 2 Ge at 2.56 Å", "Ni2": "3 B (1 at 2.10 and 2 at 2.12 Å), 2 Ge at 2.38 Å and 5 Ni at 2.45 to 2.72 Å", "Ge": "10 Ni (8 at 2.38 and 2 at 2.56 Å)", "B": "1 B at 1.90 Å and 8 Ni (2 at 2.10, 4 at 2.12 and 2 at 2.19 Å)"}, "shortest_distances_of_other_pairs_Å": {"Ge–Ge": 3.9}, "lowest_mixture_of_other_formulas": [{"formula": "Ni8Ge2B3", "space_group": "Pmmn", "share_of_atoms": 0.812, "formation_energy_eV_per_atom": -0.302, "structure_is_from": "the Materials Project"}, {"formula": "Ni2B", "space_group": "I4/mcm", "share_of_atoms": 0.188, "formation_energy_eV_per_atom": -0.288, "structure_is_from": "the Materials Project"}], "energy_above_that_mixture_meV_per_atom": 50}, "structure": {"cell": {"a": 5.51, "c": 10.231}, "sites": [["Ni", "4c", 0, 0, 0], ["Ni", "16l", 0.1707, 0.6707, 0.1316], ["Ge", "4a", 0, 0, 0.25], ["B", "8h", 0.3778, 0.8778, 0]], "relaxed_in": "r²SCAN", "before_relaxation": {"source": "a calculated one from the Alexandria database", "space_group": "I4/mcm", "cell": {"a": 5.581, "c": 10.259}, "sites": [["Ni", "4c", 0, 0, 0], ["Ni", "16l", 0.1694, 0.6694, 0.1317], ["Ge", "4a", 0, 0, 0.25], ["B", "8h", 0.3781, 0.8781, 0]]}}, "notes_on_the_results": {"notes": ["No lower state came from starting with parallel or opposed spins."]}, "run_times": {"relaxation_and_ground_state": ["The learned potential PET-OMat, first guess at the structure, which DFT may not use (16 atoms): 9 s on 4 vCPUs (AMD EPYC).", "r²SCAN single point, 8 runs (16 atoms): from 16 s (200 k-points, light settings) to 42 s (600 k-points) on 4 vCPUs (Intel Xeon), summing to 3.9 min.", "r²SCAN single point, 4 runs (32 atoms, spin-polarised, light settings): from 14 s (100 k-points) to 39 s (128 k-points) on 16 vCPUs (Intel Xeon), summing to 2.0 min.", "r²SCAN relaxation (16 atoms, 245 k-points, 8 steps): 15 s on 16 vCPUs (Intel Xeon).", "r²SCAN single point with band energies (16 atoms, 288 k-points, bands at 153 k-points): 9 s on 16 vCPUs (Intel Xeon).", "Together these used 55 vCPU-minutes."]}}